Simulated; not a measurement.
{"material": "Sb(0001) on WSi₂(110) (molybdenum disilicide structure)", "family": "metal films on silicides and a germanide", "design": {"metal": "Sb(0001)", "substrate": "WSi2(110)"}, "interface": "Sb(0001) on WSi₂(110) (molybdenum disilicide structure)", "metal_structure": "α-arsenic", "model": "A clean film on a clean face, at 0 K. It is strained to a common cell with at least six of its atoms to a layer, and never to a smaller one or a multiple of that, even where the two lattices match, so it usually meets the face at many different sites. The work of adhesion is the work to part them, or twice the metal's surface energy if that is less. The contact angle follows from it by the Young–Dupré equation.", "method": "r²SCAN+rVV10 with PAW at 450 eV, in the DFT code. The learned potential PET-MAD searched for the face's reconstruction and the film's placing, and DFT relaxed the lowest that it found, with the ceramic's lower half held and the film's outer layers rigid. There is no dipole correction. The metal's surface energy is for the film's own strain, by r²SCAN+rVV10, with its own PAW datasets and a smooth cutoff centred on 300 eV. The crystal was strained in the plane as the film is, and its planes' spacing was relaxed. A slab of eight such planes, with one cell in the plane and so no room to reconstruct, was relaxed along its normal, and counted from that crystal. Left free, its planes had moved sideways by under 0.5 Å. With no strain that method gives 0.29 J/m², against 0.30 at 450 eV in the DFT code. Each material's crystal, the ceramic's surface energy and an insulator's band edges were calculated once beforehand, and aren't among this design's timed runs. The crystals and edges are from the DFT code, and a surface energy whose method isn't given above is from the DFT code.", "check_against_measurements": {"summary": "No measurement of wetting was found for these crystals, so the values are unchecked. On insulating oxides and halides, the same method's changes were 0.73 J/m² off, against 0.84 for predicting none.", "properties": {}}, "caution": "Some of these results are doubtful; see the notes after them.", "work_of_adhesion_J_per_m2": 0.72, "work_to_part_J_per_m2": 1.51, "work_to_part_before_sides_relax_J_per_m2": 2.28, "work_to_part_by_PET_MAD_J_per_m2": 1.28, "given_back_as_sides_relax_J_per_m2": {"film": 0.68, "ceramic": 0.09}, "contact_angle_degrees": 0, "metal_surface_energy_J_per_m2": 0.36, "ceramic_surface_energy_mean_of_both_faces_J_per_m2": 2.69, "first_layer_above_highest_ceramic_atom_angstrom": 2.42, "first_layer_to_nearest_ceramic_atom": {"Sb–W": {"least_angstrom": 2.71, "mean_angstrom": 2.82, "film_atoms": 7, "film_atoms_near_the_least": 6, "near_means_within_angstrom": 0.35}, "Sb–Si": {"least_angstrom": 2.58, "mean_angstrom": 3.06, "film_atoms": 7, "film_atoms_near_the_least": 2, "near_means_within_angstrom": 0.35}}, "in_the_top_angstrom_of_a_cell_of_the_bare_face": "2 Si and 1 W", "area_angstrom2": 123.7, "film_principal_strains": [0.0475, 0.04], "angle_as_laid_between_film_shortest_in_plane_bond_and_face_shortest_repeat_degrees": 21.6, "k_mesh": [3, 3, 1], "crystals": ["WSi₂ is indexed in I4/mmm, with a = 3.205 Å, c = 7.796 Å, as DFT relaxed it. It started from the Crystallography Open Database's entry 1532195, which PET-MAD relaxed first.", "Sb is indexed in R-3m, with a = 4.328 Å, c = 11.344 Å, as DFT relaxed it. It started from the Crystallography Open Database's entry 9009655, which PET-MAD relaxed first."], "structure_relaxed_by_PET_MAD": {"cell_angstrom": [[8.969, 7.838, 0.0], [-11.297, 3.919, 0.0], [0.0, 0.0, 29.57]], "elements": ["W", "W", "W", "W", "W", "W", "W", "Si", "Si", "Si", "Si", "Si", "Si", "Si", "Si", "Si", "Si", "Si", "Si", "Si", "Si", "W", "W", "W", "W", "W", "W", "W", "Si", "Si", "Si", "Si", "Si", "Si", "Si", "Si", "Si", "Si", "Si", "Si", "Si", "Si", "W", "W", "W", "W", "W", "W", "W", "Si", "Si", "Si", "Si", "Si", "Si", "Si", "Si", "Si", "Si", "Si", "Si", "Si", "Si", "W", "W", "W", "W", "W", "W", "W", "Si", "Si", "Si", "Si", "Si", "Si", "Si", "Si", "Si", "Si", "Si", "Si", "Si", "Si", "Sb", "Sb", "Sb", "Sb", "Sb", "Sb", "Sb", "Sb", "Sb", "Sb", "Sb", "Sb", "Sb", "Sb", "Sb", "Sb", "Sb", "Sb", "Sb", "Sb", "Sb", "Sb", "Sb", "Sb", "Sb", "Sb", "Sb", "Sb", "Sb", "Sb", "Sb", "Sb", "Sb", "Sb", "Sb", "Sb", "Sb", "Sb", "Sb", "Sb", "Sb", "Sb"], "positions_angstrom": [[-3.418, 5.877, 5.678], [-1.188, 9.796, 5.678], [1.091, 5.877, 5.678], [3.321, 9.796, 5.678], [-7.927, 5.877, 5.678], [5.6, 5.877, 5.678], [-1.139, 1.958, 5.678], [-1.136, 7.204, 5.501], [-7.875, 3.285, 5.501], [3.372, 7.204, 5.501], [-3.366, 3.285, 5.501], [-5.645, 7.204, 5.501], [7.881, 7.204, 5.501], [1.142, 3.285, 5.501], [-5.7, 4.55, 5.5], [-3.47, 8.469, 5.5], [-1.191, 4.55, 5.5], [1.039, 8.469, 5.5], [-10.209, 4.55, 5.5], [3.318, 4.55, 5.5], [5.548, 8.469, 5.5], [-6.788, 3.919, 7.82], [-4.558, 7.838, 7.82], [-2.279, 3.919, 7.82], [-0.049, 7.838, 7.82], [0.0, 0.0, 7.82], [2.23, 3.919, 7.82], [4.46, 7.838, 7.82], [-4.531, 5.231, 7.82], [-2.301, 9.15, 7.82], [-0.023, 5.231, 7.82], [2.208, 9.15, 7.82], [-9.04, 5.231, 7.82], [4.486, 5.231, 7.82], [-2.253, 1.312, 7.82], [-2.305, 6.526, 7.82], [-0.075, 10.444, 7.82], [2.204, 6.526, 7.82], [-4.535, 2.607, 7.82], [-6.814, 6.526, 7.82], [6.713, 6.526, 7.82], [-0.026, 2.607, 7.82], [-3.416, 5.879, 10.056], [-1.182, 9.79, 10.062], [1.084, 5.882, 10.074], [-5.645, 1.96, 10.054], [-7.927, 5.873, 10.049], [5.598, 5.877, 10.044], [-1.14, 1.962, 10.07], [-1.159, 7.184, 10.091], [-7.902, 3.261, 10.078], [3.332, 7.183, 10.065], [-3.397, 3.272, 10.097], [-5.684, 7.181, 10.082], [7.85, 7.182, 10.068], [1.117, 3.272, 10.068], [-5.662, 4.57, 10.079], [-3.442, 8.482, 10.053], [-1.164, 4.57, 10.108], [1.071, 8.485, 10.104], [-10.17, 4.564, 10.082], [3.352, 4.566, 10.08], [5.572, 8.485, 10.051], [-6.777, 3.917, 12.291], [-4.572, 7.848, 12.271], [-2.284, 3.926, 12.352], [-0.054, 7.839, 12.373], [-2.318, 11.729, 12.28], [2.221, 3.891, 12.289], [4.477, 7.836, 12.257], [-4.547, 5.252, 12.353], [-2.334, 9.141, 12.286], [-0.005, 5.232, 12.392], [2.245, 9.148, 12.378], [-9.017, 5.209, 12.364], [4.472, 5.235, 12.352], [-2.271, 1.269, 12.281], [-2.335, 6.538, 12.351], [-0.037, 10.438, 12.354], [2.242, 6.499, 12.376], [-4.546, 2.609, 12.378], [-6.838, 6.52, 12.373], [6.705, 6.516, 12.337], [0.017, 2.59, 12.316], [-0.632, 15.336, 15.001], [2.273, 11.813, 14.985], [3.939, 15.951, 14.938], [5.061, 8.141, 14.893], [6.733, 12.883, 15.009], [-1.902, 11.077, 14.904], [10.283, 15.12, 15.045], [1.492, 16.673, 16.279], [4.237, 13.47, 16.377], [-4.274, 10.501, 16.491], [7.411, 10.111, 14.751], [7.648, 15.979, 14.983], [-0.073, 12.783, 16.395], [2.89, 9.362, 16.435], [-2.711, 12.75, 18.778], [0.849, 9.951, 18.778], [1.465, 14.429, 18.778], [4.409, 7.152, 18.778], [5.025, 11.63, 18.778], [5.642, 16.109, 18.778], [9.202, 13.31, 18.778], [-1.114, 14.802, 20.289], [2.446, 12.003, 20.289], [3.063, 16.482, 20.289], [6.007, 9.204, 20.289], [6.623, 13.683, 20.289], [-1.73, 10.324, 20.289], [10.799, 15.362, 20.289], [0.484, 16.855, 22.56], [4.044, 14.056, 22.56], [-4.309, 10.697, 22.56], [7.604, 11.257, 22.56], [8.22, 15.735, 22.56], [-0.132, 12.376, 22.56], [3.428, 9.577, 22.56], [-2.711, 12.75, 24.07], [0.849, 9.951, 24.07], [1.465, 14.429, 24.07], [4.409, 7.152, 24.07], [5.025, 11.63, 24.07], [5.642, 16.109, 24.07], [9.202, 13.31, 24.07]]}, "structure_relaxed_by_DFT": {"cell_angstrom": [[8.969, 7.838, 0.0], [-11.297, 3.919, 0.0], [0.0, 0.0, 29.57]], "elements": ["W", "W", "W", "W", "W", "W", "W", "Si", "Si", "Si", "Si", "Si", "Si", "Si", "Si", "Si", "Si", "Si", "Si", "Si", "Si", "W", "W", "W", "W", "W", "W", "W", "Si", "Si", "Si", "Si", "Si", "Si", "Si", "Si", "Si", "Si", "Si", "Si", "Si", "Si", "W", "W", "W", "W", "W", "W", "W", "Si", "Si", "Si", "Si", "Si", "Si", "Si", "Si", "Si", "Si", "Si", "Si", "Si", "Si", "W", "W", "W", "W", "W", "W", "W", "Si", "Si", "Si", "Si", "Si", "Si", "Si", "Si", "Si", "Si", "Si", "Si", "Si", "Si", "Sb", "Sb", "Sb", "Sb", "Sb", "Sb", "Sb", "Sb", "Sb", "Sb", "Sb", "Sb", "Sb", "Sb", "Sb", "Sb", "Sb", "Sb", "Sb", "Sb", "Sb", "Sb", "Sb", "Sb", "Sb", "Sb", "Sb", "Sb", "Sb", "Sb", "Sb", "Sb", "Sb", "Sb", "Sb", "Sb", "Sb", "Sb", "Sb", "Sb", "Sb", "Sb"], "positions_angstrom": [[-3.418, 5.877, 5.678], [-1.188, 9.796, 5.678], [1.091, 5.877, 5.678], [3.321, 9.796, 5.678], [-7.927, 5.877, 5.678], [5.6, 5.877, 5.678], [-1.139, 1.958, 5.678], [-1.136, 7.204, 5.501], [-7.875, 3.285, 5.501], [3.372, 7.204, 5.501], [-3.366, 3.285, 5.501], [-5.645, 7.204, 5.501], [7.881, 7.204, 5.501], [1.142, 3.285, 5.501], [-5.7, 4.55, 5.5], [-3.47, 8.469, 5.5], [-1.191, 4.55, 5.5], [1.039, 8.469, 5.5], [-10.209, 4.55, 5.5], [3.318, 4.55, 5.5], [5.548, 8.469, 5.5], [-6.788, 3.919, 7.82], [-4.558, 7.838, 7.82], [-2.279, 3.919, 7.82], [-0.049, 7.838, 7.82], [0.0, 0.0, 7.82], [2.23, 3.919, 7.82], [4.46, 7.838, 7.82], [-4.531, 5.231, 7.82], [-2.301, 9.15, 7.82], [-0.023, 5.231, 7.82], [2.208, 9.15, 7.82], [-9.04, 5.231, 7.82], [4.486, 5.231, 7.82], [-2.253, 1.312, 7.82], [-2.305, 6.526, 7.82], [-0.075, 10.444, 7.82], [2.204, 6.526, 7.82], [-4.535, 2.607, 7.82], [-6.814, 6.526, 7.82], [6.713, 6.526, 7.82], [-0.026, 2.607, 7.82], [-3.425, 5.886, 10.068], [-1.184, 9.788, 10.095], [1.08, 5.888, 10.089], [-5.648, 1.968, 10.071], [-7.927, 5.87, 10.062], [5.599, 5.876, 10.056], [-1.143, 1.958, 10.113], [-1.17, 7.183, 10.12], [-7.916, 3.262, 10.098], [3.317, 7.18, 10.076], [-3.41, 3.277, 10.121], [-5.695, 7.18, 10.092], [7.851, 7.18, 10.106], [1.114, 3.271, 10.075], [-5.661, 4.577, 10.088], [-3.434, 8.491, 10.083], [-1.168, 4.578, 10.126], [1.072, 8.501, 10.13], [-10.172, 4.562, 10.118], [3.359, 4.576, 10.074], [5.573, 8.489, 10.056], [-6.78, 3.934, 12.273], [-4.589, 7.859, 12.254], [-2.29, 3.933, 12.339], [-0.05, 7.852, 12.376], [-2.336, 11.766, 12.318], [2.239, 3.909, 12.248], [4.448, 7.822, 12.224], [-4.557, 5.255, 12.357], [-2.348, 9.167, 12.359], [-0.016, 5.242, 12.384], [2.249, 9.171, 12.398], [-9.011, 5.237, 12.36], [4.46, 5.237, 12.331], [-2.362, 1.267, 12.321], [-2.355, 6.532, 12.418], [-0.031, 10.446, 12.431], [2.226, 6.49, 12.438], [-4.572, 2.604, 12.392], [-6.849, 6.531, 12.371], [6.692, 6.526, 12.345], [0.052, 2.648, 12.333], [-0.714, 15.574, 14.942], [2.245, 11.937, 14.994], [3.958, 16.018, 14.931], [4.814, 7.708, 14.904], [6.688, 12.777, 14.956], [-1.6, 10.992, 14.894], [10.215, 15.258, 14.989], [1.512, 16.944, 16.148], [4.238, 13.564, 16.368], [-4.102, 10.57, 16.386], [7.753, 9.851, 14.51], [7.475, 15.743, 14.859], [-0.09, 13.028, 16.333], [2.96, 9.467, 16.356], [-2.638, 12.751, 18.651], [0.923, 9.952, 18.651], [1.539, 14.431, 18.651], [4.483, 7.153, 18.651], [5.099, 11.632, 18.651], [5.715, 16.11, 18.651], [9.275, 13.311, 18.651], [-1.04, 14.804, 20.161], [2.52, 12.005, 20.161], [3.136, 16.483, 20.161], [6.08, 9.206, 20.161], [6.697, 13.684, 20.161], [-1.656, 10.325, 20.161], [10.873, 15.364, 20.161], [0.558, 16.856, 22.432], [4.118, 14.057, 22.432], [-4.235, 10.698, 22.432], [7.678, 11.258, 22.432], [8.294, 15.737, 22.432], [-0.059, 12.378, 22.432], [3.502, 9.579, 22.432], [-2.638, 12.751, 23.943], [0.923, 9.952, 23.943], [1.539, 14.431, 23.943], [4.483, 7.153, 23.943], [5.099, 11.632, 23.943], [5.715, 16.11, 23.943], [9.275, 13.311, 23.943]]}, "work_of_adhesion_is_capped": "The calculated work to part is larger than the metal's own work of cohesion, so the work of adhesion is the latter. The work to part is the interface's, and a margin of under about 0.1 J/m² doesn't settle which would break first.", "notes_on_the_results": {"warnings": ["The first layer's atoms have moved sideways against one another by 1.1 Å in rms, so that layer has turned or rearranged under the rest of the film, and the results are for that structure. In PET-MAD this placing takes 1.28 J/m² to part, against a median of 1.26 for all 16.", "Relaxed from where they part, the two sides would give 1.70 J/m². The work to part is less, since a side lies lower when it's relaxed as it was first made.", "To fit the cell, the film's area is enlarged by over 5%. The metal's surface energy is that strained film's. The comparison with measurements used unstrained ones, so it doesn't test this one.", "The work to part, the contact angle and any cap on the work of adhesion are the strained film's too. A thick film or a drop would shed the strain, and its values would need a less strained cell.", "In every placing that PET-MAD tried, some atom left its layer, so this interface is not abrupt."]}, "run_times": ["search of a film's placings with PET-MAD (126 atoms): 90 s on 16 vCPUs (AMD EPYC).", "r²SCAN+rVV10 relaxation of a slab, 6 runs (42 to 126 atoms): 40 to 916 s each on 16 vCPUs (AMD EPYC).", "r²SCAN+rVV10 relaxation of a metal's crystal and slab, 4 runs (8 atoms): 15 to 44 s each on 16 vCPUs (AMD EPYC, Intel Xeon)."]}